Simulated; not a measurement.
{"formula": "Ba2Au4Ge3Sb", "space_group": "P-4m2", "property": "plasma frequency and Fermi velocity", "method": {"name": "r²SCAN", "program": "The DFT code and BoltzTraP2 26.3.1", "known_error": "In our tests on 28 metals, its plasma frequencies missed the measured ones by 13% in the median and were mostly too high, most of all in the magnets Fe and FeSn, at 1.7 and 2.6 times the measured."}, "notes": ["BoltzTraP2 interpolated the bands from 228 irreducible k-points. The sums over the Fermi surface are at 300 K, without spin–orbit coupling. The plasma frequency is Drude's, unscreened. All electrons are taken to have one mean free path λ, which isn't calculated. Correlations that make electrons heavier are left out."], "values": {"plasma_frequency_eV": 4.12, "rms_fermi_velocity_1e5_m_per_s": 6.04, "resistivity_times_mean_free_path_1e-16_ohm_m2": 19.1, "lowest_plasma_frequency_eV": 2.77, "highest_plasma_frequency_eV": 4.65, "resistivity_times_mean_free_path_along_best_axis_1e-16_ohm_m2": 15.0, "resistivity_times_mean_free_path_along_worst_axis_1e-16_ohm_m2": 41.8}, "structure": {"cell": {"a": 4.688, "c": 10.833}, "sites": [["Ba", "2g", 0, 0.5, 0.241], ["Au", "1a", 0, 0, 0], ["Au", "1b", 0.5, 0.5, 0], ["Au", "2g", 0, 0.5, 0.6395], ["Ge", "1c", 0.5, 0.5, 0.5], ["Ge", "2g", 0, 0.5, 0.8791], ["Sb", "1d", 0, 0, 0.5]], "relaxed_in": "r²SCAN", "starting_structure": "a calculated one from the Alexandria database"}, "ground_state": {"method": "r²SCAN", "program": "dft", "energy_above_hull_meV_per_atom": 70, "magnetic_order": "none"}, "notes_on_the_results": {"notes": ["The plasma frequency is 4.65 eV in the ab plane and 2.77 along c, with a root mean square of 4.12. On their own k-mesh, these sums have 0.42 states per eV and atom at the Fermi level.", "The resistivity times λ is 15.0 × 10⁻¹⁶ Ω m² in the ab plane and 41.8 along c, with a harmonic mean of 19.1."]}, "run_times": {"this_property": ["r²SCAN single point with band energies (10 atoms, 196 k-points, bands at 40 k-points): 32 s on 4 vCPUs (AMD EPYC).", "r²SCAN single point with band energies, 4 runs (10 atoms, 196 k-points): from 21 s (bands at 98 k-points) to 42 s (bands at 320 k-points) on 16 vCPUs (AMD EPYC), summing to 2.2 min.", "BoltzTraP2, band interpolation and Boltzmann transport, 3 runs (10 atoms, 5 bands): from 6 s (40 irreducible k-points) to 6 s (228 irreducible k-points) on 4 vCPUs (AMD EPYC), summing to 18 s.", "Together these used 39 vCPU-minutes."]}}